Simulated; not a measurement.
{"material": "amorphous SiO₂/largely crystalline HfO₂ with an oxide layer of 50% In and 50% Th", "family": "dipole layers between amorphous silica and largely crystalline hafnia", "design": {"dopant": "Th", "codopant": "In", "share": 50}, "added_cations_1e14_per_cm2": {"In": 3.63, "Th": 3.63}, "method": "Learned potentials made this structure. NEP89 quenched the two films, and PET-MAD relaxed them, and then, with every mass set to 25 u, melted the middle of the stack at 5000 K, held it at 3200 K for 4.5 ps, cooled it to 1400 K in 9 ps and then to 100 K, and relaxed it. r²SCAN at 500 eV (PAW, Γ point, dipole correction) then relaxed it for up to 12 steps, towards 0.12 eV/Å. Atoms tagged 0 stayed where the potentials put them, and those tagged 2 moved as one body. The undoped stacks' and crystalline oxides' values were calculated beforehand in the DFT code, with the same PAW files. A threshold shift is the vacuum step of a blank, which is the same stack with a layer of HfO₂, less this stack's.", "check_against_measurements": "This method missed its check: for six elements, differences between mean shifts were 0.32 V off, where 0.25 was allowed and predicting no change gives 0.44. That supports a large change's direction, and not its size. The other quantities are unchecked. No measured shift was compared for In. No measured shift was compared for Th.", "limits": "There is no silicon channel, gate metal or fixed charge, and the layer was put at the interface by hand. The potentials have no explicit long-range electrostatics. PET-MAD's energies favour large dipoles more than r²SCAN's do, so it probably exaggerates differences between layers. The slab's free faces can set its gap. The melt's height is fixed by an assumed volume for each oxide, which the added thickness mostly repeats.", "note": "This is one small glass. Its step scatters from glass to glass by 0.6 to 1.2 V, depending on the layer, so only the mean of many is a prediction. A state's shares are as the DFT code divides it among the atoms, and another division would give other shares.", "zero_of_the_shifts": "The blank only adds HfO₂ to HfO₂, which should shift nothing, yet its vacuum step lies 0.26 ± 0.05 V from that of the stack with no layer, for an unknown cause. So the zero of these shifts is unsure by about that much, and those from the blank were mostly more negative than the measured ones. This layer's mean shift is negative from the blank and positive from the stack with no layer, so the calculation doesn't show which way it moves a threshold.", "threshold_shift_of_all_cells_V": {"mean": -0.2, "standard_error": 0.065, "cells": 126, "mean_from_the_stack_with_no_layer": 0.063}, "r2SCAN": {"vacuum_step_hafnia_less_silica_eV": -1.505, "slab_gap_eV": 3.595, "highest_filled_state_shares": {"O": 0.95, "Si": 0.04, "Hf": 0.0, "In": 0.0, "Th": 0.0}, "lowest_empty_state_shares": {"O": 0.58, "Si": 0.03, "Hf": 0.08, "In": 0.26, "Th": 0.05}, "threshold_shift_V": 0.36, "largest_force_left_eV_per_angstrom": 0.098, "dopants": {"In": {"effective_coordination_number": 4.28, "oxygen_bond_angstrom": 2.087, "share_of_its_oxygens_on_Si": 0.38, "share_of_its_oxygens_on_Hf": 0.5}, "Th": {"effective_coordination_number": 5.71, "oxygen_bond_angstrom": 2.364, "share_of_its_oxygens_on_Si": 0.26, "share_of_its_oxygens_on_Hf": 0.58}}, "Si_O_Si_bridges": 44, "oxygens_on_one_Si": 9, "O_O_bonds": 0}, "structure_from_the_learned_potentials": {"cell_angstrom": [10.5, 10.5, 29.0], "elements": "O O O O O O O O O Si O O Si Si O Si Si Si O O O O O O O Si O O O O O Si O O O O O O O O O O Si Si Si O Si O O O Si O O O Si Si O O Si Si Si O Si O Si Si O O Si O Si Si O Hf O O Hf Hf Hf O O Hf Hf O O O O Hf O O O O Hf Hf Hf Hf Hf O O O O Hf Hf O O O Hf O Hf O O O Hf Hf O O Hf O O Hf O Hf O O O Hf Hf O O O O O O Hf O O O O O O O O O O O O O In Th O O O O O Th O O In O In O O Th In O Th", "tags": "0110111011010100010100100010011100100001110011011111110100010000010011112111221212211112112211111122211222221222112122222212122111112212221211111111111111111111111111", "positions_angstrom": [[2.528, 2.356, 7.566], [1.371, 6.461, 10.472], [9.586, 0.504, 10.384], [9.384, 2.866, 5.293], [1.472, 7.606, 12.911], [1.097, 1.318, 12.023], [10.021, 9.323, 13.778], [5.701, 1.542, 7.951], [5.793, 2.17, 10.758], [1.832, 7.819, 9.723], [9.777, 0.232, 5.563], [0.066, 5.284, 12.201], [1.121, 2.605, 8.34], [10.022, 1.611, 11.532], [4.651, 5.591, 5.023], [5.046, 5.304, 8.178], [5.757, 1.38, 6.338], [9.804, 9.57, 9.647], [10.267, 6.33, 7.379], [6.395, 1.821, 15.602], [6.161, 8.542, 7.681], [0.676, 4.146, 8.183], [2.564, 5.411, 12.911], [8.3, 8.687, 6.011], [2.06, 7.514, 8.164], [2.782, 2.344, 5.947], [2.642, 6.623, 17.42], [6.246, 7.569, 5.238], [6.214, 5.723, 7.146], [9.073, 8.378, 10.566], [0.853, 9.114, 9.812], [9.459, 4.756, 11.15], [2.756, 3.814, 5.26], [6.211, 10.37, 5.864], [9.511, 3.149, 11.118], [10.495, 1.789, 7.499], [9.468, 9.701, 8.017], [2.093, 6.323, 5.854], [4.251, 1.66, 5.725], [5.191, 9.353, 9.93], [1.299, 2.158, 9.868], [6.818, 7.414, 10.193], [6.706, 8.83, 6.184], [8.045, 3.649, 5.88], [1.428, 6.192, 12.079], [3.67, 1.651, 9.578], [3.29, 5.213, 5.842], [5.416, 4.536, 11.805], [3.098, 0.099, 11.42], [4.781, 6.693, 8.989], [4.969, 3.002, 11.933], [5.319, 3.929, 8.983], [8.152, 5.691, 11.603], [8.101, 5.409, 14.649], [1.117, 7.121, 6.893], [4.918, 1.867, 14.841], [1.428, 1.684, 5.299], [7.371, 4.934, 5.051], [9.78, 4.975, 8.145], [2.577, 1.64, 10.861], [6.162, 5.963, 5.54], [6.855, 2.518, 5.903], [9.676, 9.382, 6.447], [8.59, 4.231, 7.32], [10.389, 1.69, 5.867], [5.731, 8.013, 9.151], [3.717, 4.89, 7.372], [0.492, 8.458, 6.201], [4.095, 9.323, 11.13], [9.4, 5.32, 9.641], [5.105, 2.308, 9.266], [7.985, 7.389, 11.279], [3.48, 9.208, 23.977], [5.202, 6.388, 19.888], [7.711, 7.385, 16.251], [3.346, 9.675, 17.886], [1.73, 2.807, 23.546], [1.731, 8.056, 23.544], [8.581, 4.862, 19.111], [6.982, 6.767, 23.913], [8.461, 2.828, 19.176], [3.48, 5.392, 22.446], [5.231, 8.055, 23.545], [2.038, 8.584, 15.419], [10.471, 6.55, 15.119], [5.367, 6.27, 17.905], [6.95, 5.353, 20.295], [10.484, 0.142, 22.445], [9.2, 9.407, 19.199], [7.465, 9.574, 14.874], [10.478, 3.958, 23.97], [5.229, 9.522, 22.157], [9.786, 4.728, 15.862], [5.108, 10.474, 19.229], [7.97, 8.878, 17.575], [1.61, 5.653, 18.987], [7.195, 2.37, 17.338], [3.383, 5.65, 20.167], [10.481, 6.768, 23.913], [3.482, 1.518, 23.919], [1.731, 4.271, 22.154], [9.661, 7.688, 20.132], [1.816, 1.768, 19.801], [8.733, 9.526, 22.153], [1.733, 1.545, 21.965], [8.734, 6.797, 21.958], [8.73, 2.805, 23.539], [10.482, 9.21, 23.97], [8.688, 0.899, 19.726], [6.978, 3.956, 23.966], [5.227, 1.543, 21.959], [6.982, 1.516, 23.91], [8.923, 7.791, 14.619], [4.343, 8.016, 17.439], [5.23, 6.794, 21.961], [1.491, 1.196, 17.891], [5.229, 2.806, 23.54], [8.73, 4.275, 22.151], [8.736, 1.546, 21.957], [10.48, 5.391, 22.444], [1.733, 6.793, 21.961], [6.981, 0.14, 22.444], [0.114, 0.734, 20.285], [3.481, 3.959, 23.972], [3.426, 0.598, 20.212], [6.98, 5.392, 22.444], [3.481, 0.141, 22.45], [5.095, 5.422, 14.662], [10.187, 5.125, 17.778], [3.859, 2.767, 15.667], [10.28, 5.588, 20.262], [1.791, 3.646, 19.193], [1.734, 9.52, 22.152], [8.732, 8.058, 23.541], [6.929, 0.078, 20.291], [3.48, 6.766, 23.916], [10.481, 1.517, 23.916], [5.228, 4.273, 22.15], [4.846, 8.283, 19.572], [6.981, 9.208, 23.97], [4.255, 0.386, 14.631], [7.484, 4.442, 17.403], [8.351, 7.069, 18.844], [8.244, 0.638, 17.659], [0.961, 0.674, 15.265], [5.409, 2.455, 13.4], [5.666, 1.675, 18.376], [6.591, 5.327, 13.187], [9.019, 0.731, 14.929], [9.096, 2.784, 15.965], [7.669, 7.701, 12.854], [3.118, 8.183, 10.571], [6.022, 9.359, 17.616], [0.843, 7.682, 19.094], [1.692, 9.808, 13.517], [9.604, 9.122, 16.362], [4.617, 7.832, 15.504], [1.934, 2.339, 16.152], [9.163, 1.38, 12.884], [6.41, 5.758, 16.165], [4.586, 8.853, 12.58], [1.234, 4.211, 15.598], [2.592, 6.269, 14.919], [5.536, 9.283, 14.334], [3.348, 2.748, 11.802], [1.203, 9.411, 17.307]]}, "structure_after_r2SCAN": {"cell_angstrom": [10.5, 10.5, 29.0], "elements": "O O O O O O O O O Si O O Si Si O Si Si Si O O O O O O O Si O O O O O Si O O O O O O O O O O Si Si Si O Si O O O Si O O O Si Si O O Si Si Si O Si O Si Si O O Si O Si Si O Hf O O Hf Hf Hf O O Hf Hf O O O O Hf O O O O Hf Hf Hf Hf Hf O O O O Hf Hf O O O Hf O Hf O O O Hf Hf O O Hf O O Hf O Hf O O O Hf Hf O O O O O O Hf O O O O O O O O O O O O O In Th O O O O O Th O O In O In O O Th In O Th", "tags": "0110111011010100010100100010011100100001110011011111110100010000010011112111221212211112112211111122211222221222112122222212122111112212221211111111111111111111111111", "positions_angstrom": [[2.528, 2.356, 7.566], [1.315, 6.531, 10.49], [9.571, 0.535, 10.375], [9.384, 2.866, 5.293], [1.534, 7.697, 12.935], [1.064, 1.372, 12.019], [10.159, 9.634, 13.7], [5.701, 1.542, 7.951], [5.757, 2.226, 10.769], [1.814, 7.856, 9.714], [9.777, 0.232, 5.563], [-0.029, 5.426, 12.217], [1.121, 2.605, 8.34], [9.996, 1.687, 11.492], [4.651, 5.591, 5.023], [5.046, 5.304, 8.178], [5.757, 1.38, 6.338], [9.811, 9.6, 9.635], [10.267, 6.33, 7.379], [6.395, 2.124, 15.495], [6.161, 8.542, 7.681], [0.676, 4.146, 8.183], [2.466, 5.42, 12.898], [8.3, 8.687, 6.011], [2.06, 7.514, 8.164], [2.782, 2.344, 5.947], [2.599, 6.903, 17.329], [6.246, 7.569, 5.238], [6.214, 5.723, 7.146], [9.096, 8.37, 10.486], [0.873, 9.177, 9.788], [9.399, 4.856, 11.144], [2.756, 3.814, 5.26], [6.211, 10.37, 5.864], [9.555, 3.247, 11.057], [10.495, 1.789, 7.499], [9.468, 9.701, 8.017], [2.093, 6.323, 5.854], [4.251, 1.66, 5.725], [5.114, 9.418, 9.828], [1.275, 2.151, 9.86], [6.758, 7.54, 10.25], [6.706, 8.83, 6.184], [8.045, 3.649, 5.88], [1.368, 6.282, 12.1], [3.659, 1.71, 9.582], [3.29, 5.213, 5.842], [5.262, 4.689, 11.661], [3.049, 0.129, 11.357], [4.788, 6.694, 8.99], [4.883, 3.134, 11.838], [5.339, 3.929, 8.964], [8.079, 5.782, 11.614], [7.846, 5.437, 14.613], [1.117, 7.121, 6.893], [4.928, 2.1, 14.76], [1.428, 1.684, 5.299], [7.371, 4.934, 5.051], [9.78, 4.975, 8.145], [2.54, 1.671, 10.848], [6.162, 5.963, 5.54], [6.855, 2.518, 5.903], [9.676, 9.382, 6.447], [8.59, 4.231, 7.32], [10.389, 1.69, 5.867], [5.701, 8.041, 9.142], [3.717, 4.89, 7.372], [0.492, 8.458, 6.201], [4.067, 9.37, 11.058], [9.348, 5.372, 9.618], [5.105, 2.324, 9.248], [7.976, 7.467, 11.272], [3.36, 9.782, 23.852], [5.071, 6.884, 19.754], [7.845, 7.669, 16.121], [3.382, 10.197, 17.702], [1.611, 3.382, 23.421], [1.612, 8.631, 23.419], [8.458, 5.303, 19.022], [6.863, 7.342, 23.788], [8.368, 3.258, 19.055], [3.36, 5.967, 22.321], [5.112, 8.63, 23.42], [2.27, 8.826, 15.487], [10.354, 6.779, 14.954], [5.291, 6.741, 17.786], [6.837, 5.884, 20.182], [10.365, 0.717, 22.321], [9.176, 9.85, 19.028], [7.557, 9.905, 14.848], [10.359, 4.532, 23.845], [5.11, 10.097, 22.032], [9.648, 5.076, 15.824], [4.999, 10.911, 19.059], [7.944, 9.242, 17.402], [1.532, 6.078, 18.868], [7.159, 2.803, 17.204], [3.263, 6.132, 20.079], [10.362, 7.343, 23.788], [3.363, 2.092, 23.794], [1.612, 4.846, 22.03], [9.58, 8.154, 20.002], [1.705, 2.225, 19.701], [8.614, 10.101, 22.028], [1.614, 2.12, 21.84], [8.615, 7.372, 21.834], [8.611, 3.38, 23.414], [10.362, 9.784, 23.846], [8.583, 1.32, 19.568], [6.859, 4.53, 23.841], [5.108, 2.118, 21.834], [6.863, 2.091, 23.785], [9.014, 8.175, 14.481], [4.293, 8.471, 17.202], [5.111, 7.369, 21.836], [1.332, 1.559, 17.827], [5.11, 3.381, 23.415], [8.611, 4.849, 22.026], [8.617, 2.121, 21.832], [10.361, 5.966, 22.319], [1.614, 7.368, 21.836], [6.862, 0.714, 22.319], [-0.003, 1.206, 20.198], [3.362, 4.533, 23.847], [3.33, 1.078, 20.08], [6.86, 5.966, 22.319], [3.362, 0.715, 22.325], [4.878, 5.561, 14.688], [10.087, 5.546, 17.708], [3.799, 2.931, 15.551], [10.166, 6.081, 20.161], [1.717, 4.071, 19.043], [1.614, 10.095, 22.028], [8.613, 8.633, 23.416], [6.822, 0.554, 20.166], [3.361, 7.341, 23.791], [10.362, 2.091, 23.791], [5.109, 4.847, 22.025], [4.681, 8.753, 19.395], [6.862, 9.782, 23.845], [4.371, 0.608, 14.415], [7.419, 4.887, 17.303], [8.265, 7.529, 18.728], [8.186, 1.044, 17.518], [1.033, 0.931, 15.201], [5.429, 2.822, 13.354], [5.607, 2.091, 18.204], [6.392, 5.119, 13.234], [9.113, 1.071, 14.894], [9.055, 3.113, 15.92], [7.792, 7.984, 12.803], [3.113, 8.188, 10.565], [6.005, 9.708, 17.486], [0.785, 8.124, 18.968], [1.835, 9.956, 13.523], [9.665, 9.498, 16.267], [4.944, 8.072, 15.384], [1.872, 2.643, 16.102], [9.062, 1.555, 12.805], [6.323, 6.246, 16.027], [4.597, 8.97, 12.513], [1.149, 4.511, 15.6], [2.641, 6.316, 14.88], [5.706, 9.529, 14.119], [3.294, 2.764, 11.821], [1.192, 9.77, 17.287]]}, "run_times": ["melt and quench of 2 cells with the learned potential PET-MAD, 64 runs (166 atoms): 2,127 to 7,478 s each on 4 vCPUs (AMD EPYC, Intel Xeon).", "r²SCAN relaxation, 128 runs (166 atoms): 109 to 1,569 s each on 16 vCPUs (AMD EPYC, Intel Xeon).", "HSE06 single point, 4 runs (166 atoms): 486 to 1,029 s each on 16 vCPUs (AMD EPYC, Intel Xeon)."]}